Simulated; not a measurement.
{"material": "amorphous SiO₂/largely crystalline HfO₂ with an oxide layer of 75% La and 25% Ba", "family": "dipole layers between amorphous silica and largely crystalline hafnia", "design": {"dopant": "La", "codopant": "Ba", "share": 25}, "added_cations_1e14_per_cm2": {"Ba": 1.81, "La": 5.44}, "method": "Learned potentials made this structure. NEP89 quenched the two films, and PET-MAD relaxed them, and then, with every mass set to 25 u, melted the middle of the stack at 5000 K, held it at 3200 K for 4.5 ps, cooled it to 1400 K in 9 ps and then to 100 K, and relaxed it. r²SCAN at 500 eV (PAW, Γ point, dipole correction) then relaxed it for up to 12 steps, towards 0.12 eV/Å. Atoms tagged 0 stayed where the potentials put them, and those tagged 2 moved as one body. The undoped stacks' and crystalline oxides' values were calculated beforehand in the DFT code, with the same PAW files. A threshold shift is the vacuum step of a blank, which is the same stack with a layer of HfO₂, less this stack's.", "check_against_measurements": "This method missed its check: for six elements, differences between mean shifts were 0.32 V off, where 0.25 was allowed and predicting no change gives 0.44. That supports a large change's direction, and not its size. The other quantities are unchecked. No measured shift was compared for Ba.", "limits": "There is no silicon channel, gate metal or fixed charge, and the layer was put at the interface by hand. The potentials have no explicit long-range electrostatics. PET-MAD's energies favour large dipoles more than r²SCAN's do, so it probably exaggerates differences between layers. The slab's free faces can set its gap. The melt's height is fixed by an assumed volume for each oxide, which the added thickness mostly repeats.", "note": "This is one small glass. Its step scatters from glass to glass by 0.6 to 1.2 V, depending on the layer, so only the mean of many is a prediction. A state's shares are as the DFT code divides it among the atoms, and another division would give other shares.", "zero_of_the_shifts": "The blank only adds HfO₂ to HfO₂, which should shift nothing, yet its vacuum step lies 0.26 ± 0.05 V from that of the stack with no layer, for an unknown cause. So the zero of these shifts is unsure by about that much, and those from the blank were mostly more negative than the measured ones.", "threshold_shift_of_all_cells_V": {"mean": -0.888, "standard_error": 0.074, "cells": 128, "mean_from_the_stack_with_no_layer": -0.624}, "r2SCAN": {"vacuum_step_hafnia_less_silica_eV": -0.492, "slab_gap_eV": 3.989, "highest_filled_state_shares": {"Si": 0.0, "O": 0.95, "Hf": 0.05, "Ba": 0.0, "La": 0.0}, "lowest_empty_state_shares": {"Si": 0.23, "O": 0.63, "Hf": 0.02, "Ba": 0.02, "La": 0.1}, "threshold_shift_V": -1.303, "largest_force_left_eV_per_angstrom": 0.088, "dopants": {"Ba": {"effective_coordination_number": 5.63, "oxygen_bond_angstrom": 2.783, "share_of_its_oxygens_on_Si": 0.33, "share_of_its_oxygens_on_Hf": 0.67}, "La": {"effective_coordination_number": 4.89, "oxygen_bond_angstrom": 2.405, "share_of_its_oxygens_on_Si": 0.35, "share_of_its_oxygens_on_Hf": 0.61}}, "Si_O_Si_bridges": 43, "oxygens_on_one_Si": 9, "O_O_bonds": 0}, "structure_from_the_learned_potentials": {"cell_angstrom": [10.5, 10.5, 30.0], "elements": "Si O O Si O O Si O O O O O O O O O O O Si Si O Si O O O O Si Si O O Si O O Si Si O Si O Si Si O O O O Si Si O O O O O O O Si Si O O O Si Si Si O O Si O O O Si O O O Si O O O O Hf O O O O Hf O O O O Hf O O O O O O Hf O Hf O O Hf O O O O Hf Hf Hf Hf Hf O Hf Hf Hf Hf O Hf Hf Hf O Hf O O O O Hf O Hf O O O O O O O O O O Hf O O Hf O Hf O O Ba O La O La O La O La O O O Ba La O O La O O", "tags": "0010011010001101100100001001101110110010011110000110110111001001011101011112112111121122221212222122122211212111212211221112211122121222112221121111111111111111111", "positions_angstrom": [[9.808, 4.388, 6.271], [6.827, 3.411, 8.064], [9.891, 3.436, 12.496], [0.954, 9.727, 6.718], [6.502, 7.398, 5.722], [5.238, 5.804, 9.555], [3.034, 4.51, 9.513], [2.878, 5.903, 8.626], [8.526, 7.87, 10.013], [0.759, 0.532, 5.732], [5.803, 4.938, 6.274], [9.678, 7.114, 7.726], [7.077, 7.862, 13.479], [5.243, 3.619, 13.198], [9.866, 4.404, 7.885], [3.793, 8.414, 9.792], [9.06, 10.23, 14.561], [4.779, 7.23, 7.559], [6.358, 0.833, 6.706], [6.344, 9.144, 12.749], [8.28, 4.0, 5.876], [10.03, 7.358, 6.163], [0.396, 3.266, 5.778], [7.738, 0.859, 7.605], [5.968, 3.525, 10.72], [0.888, 8.255, 6.037], [6.811, 3.658, 6.468], [8.64, 9.326, 10.785], [2.904, 10.121, 11.661], [4.859, 0.7, 7.422], [10.455, 4.092, 9.364], [7.789, 2.316, 15.122], [8.025, 6.089, 15.284], [3.263, 0.778, 7.856], [5.748, 4.229, 9.216], [3.418, 4.466, 11.132], [3.914, 7.117, 8.902], [10.159, 9.804, 7.74], [4.614, 3.497, 11.734], [6.037, 6.415, 6.917], [4.265, 3.652, 8.883], [9.212, 1.12, 12.132], [3.913, 1.979, 11.745], [1.565, 3.854, 9.334], [3.516, 8.629, 11.418], [0.844, 1.93, 6.583], [7.196, 6.24, 8.076], [6.655, 10.052, 5.725], [10.175, 5.834, 5.596], [1.289, 1.688, 11.438], [10.131, 5.223, 10.529], [2.39, 1.992, 7.146], [9.699, 9.092, 11.984], [2.748, 1.097, 11.014], [7.415, 8.677, 6.119], [7.178, 9.618, 11.437], [9.796, 2.754, 10.036], [3.059, 0.976, 9.447], [9.21, 0.554, 8.252], [8.287, 7.394, 8.494], [10.216, 2.139, 11.481], [6.299, 2.237, 5.861], [8.869, 8.301, 5.475], [9.943, 9.294, 13.598], [10.222, 1.77, 7.782], [8.575, 5.731, 12.69], [4.902, 8.601, 12.266], [8.298, 6.846, 13.853], [7.6, 8.695, 7.762], [8.973, 0.057, 9.777], [2.43, 9.941, 7.386], [9.999, 5.067, 12.165], [5.626, 7.557, 17.184], [7.949, 0.522, 18.643], [6.242, 5.69, 20.72], [6.26, 8.975, 24.514], [9.089, 6.43, 16.971], [6.216, 0.254, 20.833], [2.762, 8.977, 24.516], [6.492, 3.09, 20.279], [9.921, 7.676, 20.077], [8.307, 6.459, 20.442], [0.982, 9.44, 14.015], [4.506, 6.572, 22.511], [1.401, 2.474, 19.104], [3.056, 9.13, 15.593], [4.504, 2.574, 24.088], [9.758, 6.536, 24.472], [1.008, 9.296, 22.702], [2.758, 3.723, 24.525], [0.552, 6.579, 16.307], [6.256, 1.281, 24.458], [3.489, 0.22, 18.162], [2.758, 10.412, 22.982], [1.0, 1.326, 22.503], [6.26, 10.412, 22.986], [4.504, 1.321, 22.502], [1.227, 5.676, 19.015], [9.759, 10.416, 22.988], [9.76, 8.979, 24.52], [9.69, 5.053, 20.787], [4.509, 9.294, 22.696], [8.008, 1.325, 22.506], [4.51, 7.828, 24.092], [0.728, 1.0, 20.278], [8.983, 9.314, 19.248], [1.006, 2.574, 24.093], [4.191, 8.952, 17.264], [6.253, 3.723, 24.515], [0.073, 4.049, 19.204], [7.735, 1.642, 20.402], [2.915, 2.207, 17.549], [8.011, 7.828, 24.093], [9.118, 8.49, 17.335], [6.256, 5.163, 22.991], [2.757, 5.163, 22.998], [4.687, 4.204, 20.195], [3.331, 6.091, 15.555], [1.009, 7.83, 24.097], [9.756, 1.284, 24.463], [4.079, 2.371, 19.427], [2.565, 0.019, 20.841], [1.996, 3.938, 16.999], [9.758, 5.166, 22.999], [8.012, 6.574, 22.51], [2.247, 5.927, 17.197], [9.541, 10.471, 20.909], [7.748, 6.13, 18.477], [8.009, 4.048, 22.705], [8.012, 9.297, 22.7], [3.022, 5.133, 20.918], [2.758, 6.535, 24.469], [5.372, 10.259, 16.26], [2.754, 1.281, 24.453], [1.007, 4.05, 22.71], [6.261, 6.532, 24.463], [5.778, 7.088, 19.074], [7.348, 8.227, 19.879], [4.504, 4.045, 22.7], [8.006, 2.577, 24.092], [9.756, 3.725, 24.525], [4.358, 0.36, 20.025], [9.637, 2.43, 20.157], [1.004, 6.577, 22.515], [5.478, 4.709, 15.72], [9.634, 7.723, 14.113], [1.818, 7.361, 20.338], [9.627, 4.479, 17.518], [7.332, 2.056, 13.019], [0.677, 5.468, 13.139], [1.932, 7.157, 14.011], [4.547, 5.39, 18.583], [3.873, 0.654, 14.718], [0.398, 10.186, 18.785], [4.619, 8.738, 19.422], [2.583, 7.469, 11.892], [0.062, 3.218, 15.318], [0.937, 9.504, 16.582], [4.321, 2.392, 16.162], [6.152, 10.483, 13.646], [7.515, 0.261, 16.221], [1.76, 1.211, 16.175], [2.47, 7.867, 17.946]]}, "structure_after_r2SCAN": {"cell_angstrom": [10.5, 10.5, 30.0], "elements": "Si O O Si O O Si O O O O O O O O O O O Si Si O Si O O O O Si Si O O Si O O Si Si O Si O Si Si O O O O Si Si O O O O O O O Si Si O O O Si Si Si O O Si O O O Si O O O Si O O O O Hf O O O O Hf O O O O Hf O O O O O O Hf O Hf O O Hf O O O O Hf Hf Hf Hf Hf O Hf Hf Hf Hf O Hf Hf Hf O Hf O O O O Hf O Hf O O O O O O O O O O Hf O O Hf O Hf O O Ba O La O La O La O La O O O Ba La O O La O O", "tags": "0010011010001101100100001001101110110010011110000110110111001001011101011112112111121122221212222122122211212111212211221112211122121222112221121111111111111111111", "positions_angstrom": [[9.808, 4.388, 6.271], [6.827, 3.411, 8.064], [9.726, 3.459, 12.411], [0.954, 9.727, 6.718], [6.502, 7.398, 5.722], [5.24, 5.818, 9.536], [3.017, 4.507, 9.49], [2.878, 5.903, 8.626], [8.516, 7.863, 10.004], [0.759, 0.532, 5.732], [5.803, 4.938, 6.274], [9.678, 7.114, 7.726], [7.108, 7.938, 13.43], [5.223, 3.728, 13.152], [9.866, 4.404, 7.885], [3.795, 8.437, 9.759], [9.162, 10.209, 14.638], [4.779, 7.23, 7.559], [6.358, 0.833, 6.706], [6.316, 9.163, 12.683], [8.28, 4.0, 5.876], [10.03, 7.358, 6.163], [0.396, 3.266, 5.778], [7.738, 0.859, 7.605], [5.959, 3.555, 10.708], [0.888, 8.255, 6.037], [6.811, 3.658, 6.468], [8.594, 9.327, 10.756], [2.942, 10.165, 11.651], [4.859, 0.7, 7.422], [10.46, 4.063, 9.348], [7.605, 2.335, 14.938], [8.018, 6.038, 15.134], [3.263, 0.778, 7.856], [5.742, 4.242, 9.208], [3.387, 4.51, 11.103], [3.914, 7.117, 8.902], [10.159, 9.804, 7.74], [4.582, 3.563, 11.714], [6.037, 6.415, 6.917], [4.265, 3.652, 8.883], [9.228, 1.104, 12.17], [3.911, 2.035, 11.713], [1.568, 3.825, 9.285], [3.487, 8.641, 11.388], [0.844, 1.93, 6.583], [7.196, 6.24, 8.076], [6.655, 10.052, 5.725], [10.175, 5.834, 5.596], [1.29, 1.734, 11.461], [10.119, 5.218, 10.458], [2.39, 1.992, 7.146], [9.629, 9.104, 11.956], [2.745, 1.137, 11.008], [7.415, 8.677, 6.119], [7.107, 9.629, 11.337], [9.809, 2.718, 10.009], [3.046, 0.988, 9.44], [9.21, 0.554, 8.252], [8.287, 7.394, 8.494], [10.189, 2.14, 11.483], [6.299, 2.237, 5.861], [8.869, 8.301, 5.475], [9.974, 9.338, 13.54], [10.222, 1.77, 7.782], [8.57, 5.848, 12.544], [4.869, 8.584, 12.247], [8.317, 6.893, 13.775], [7.6, 8.695, 7.762], [8.961, 0.063, 9.767], [2.43, 9.941, 7.386], [9.947, 5.079, 12.088], [5.381, 7.26, 16.989], [7.71, 0.288, 18.401], [5.948, 5.415, 20.476], [5.976, 8.676, 24.274], [9.052, 6.195, 16.854], [5.982, 0.002, 20.604], [2.478, 8.679, 24.276], [6.242, 2.835, 20.044], [9.633, 7.456, 19.956], [8.07, 6.175, 20.214], [1.035, 9.476, 13.823], [4.223, 6.273, 22.272], [1.23, 2.196, 18.973], [2.882, 8.882, 15.454], [4.221, 2.276, 23.848], [9.474, 6.237, 24.233], [0.725, 8.998, 22.463], [2.474, 3.424, 24.286], [0.47, 6.348, 16.138], [5.972, 0.983, 24.219], [3.305, 0.004, 17.966], [2.475, 10.113, 22.743], [0.717, 1.028, 22.263], [5.977, 10.114, 22.746], [4.22, 1.023, 22.262], [0.869, 5.583, 18.789], [9.476, 10.118, 22.749], [9.476, 8.681, 24.281], [9.437, 4.772, 20.553], [4.226, 8.996, 22.457], [7.725, 1.027, 22.267], [4.226, 7.53, 23.853], [0.463, 0.749, 20.087], [8.706, 9.065, 19.047], [0.722, 2.276, 23.853], [4.033, 8.745, 17.095], [5.969, 3.424, 24.276], [-0.056, 3.804, 19.002], [7.496, 1.408, 20.177], [2.744, 1.994, 17.388], [7.727, 7.53, 23.854], [8.983, 8.226, 17.189], [5.973, 4.864, 22.752], [2.473, 4.865, 22.758], [4.405, 3.972, 19.992], [3.196, 5.818, 15.432], [0.725, 7.532, 23.858], [9.473, 0.985, 24.224], [3.861, 2.133, 19.25], [2.303, -0.294, 20.614], [1.755, 3.728, 16.976], [9.475, 4.867, 22.759], [7.728, 6.276, 22.271], [2.191, 5.696, 17.118], [9.245, 10.232, 20.684], [7.54, 5.868, 18.255], [7.725, 3.75, 22.466], [7.729, 8.998, 22.461], [2.696, 4.809, 20.672], [2.475, 6.237, 24.229], [5.202, 10.013, 16.057], [2.471, 0.982, 24.214], [0.724, 3.751, 22.471], [5.978, 6.234, 24.224], [5.546, 6.843, 18.878], [7.098, 7.957, 19.658], [4.22, 3.747, 22.461], [7.723, 2.278, 23.853], [9.472, 3.427, 24.285], [4.114, 0.12, 19.849], [9.403, 2.179, 19.894], [0.721, 6.278, 22.275], [5.454, 4.565, 15.69], [9.671, 7.749, 14.053], [1.506, 7.24, 20.144], [9.443, 4.182, 17.344], [7.222, 2.116, 12.837], [0.663, 5.375, 13.038], [1.885, 7.05, 13.954], [4.186, 5.156, 18.352], [3.611, 0.418, 14.565], [0.173, 9.898, 18.631], [4.445, 8.518, 19.224], [2.518, 7.498, 11.809], [-0.067, 3.038, 15.181], [0.721, 9.302, 16.451], [4.126, 2.2, 15.982], [6.132, 10.519, 13.549], [7.302, 0.271, 16.012], [1.59, 1.022, 16.017], [2.301, 7.666, 17.798]]}, "run_times": ["melt and quench of 2 cells with the learned potential PET-MAD, 64 runs (163 atoms): 2,052 to 6,384 s each on 4 vCPUs (AMD EPYC, Intel Xeon).", "r²SCAN relaxation, 128 runs (163 atoms): 150 to 1,364 s each on 16 vCPUs (AMD EPYC, Intel Xeon).", "HSE06 single point, 4 runs (163 atoms): 572 to 714 s each on 16 vCPUs (AMD EPYC)."]}